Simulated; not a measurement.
{"title": "Solution and diffusion of He in amorphous Ru₅₀Ta₅₀", "host": "amorphous Ru₅₀Ta₅₀", "guest": "He", "method": "Plane-wave PAW DFT in VASP 6.6.1, as means over periodic cells of 100 to 120 atoms that learned potentials quenched. The learned potential PET-MAD-S 1.6 mapped the guest's sites and hops. r²SCAN chose among them, and relaxed the lowest site and the highest saddle. PBEsol and RPBE are single points on those structures, scaled to their own volumes of the host, and may themselves prefer others. The searches, relaxations and vibrations used 400 eV, the k-point (¼, ¼, ¼), Gaussian smearing of 0.15 eV and, for most elements, cheaper PAW files. The final single points used 500 eV, a shifted 2×2×2 mesh and smearing of 0.1 eV, extrapolated to none, with the files He_GW, Ru_pv, Ta_pv. Atoms were moved without spin. r²SCAN's final run was repeated from starting moments for the glass alone, and for another structure if that or a rough test of its own gained over 0.01 eV. The lower counts, and the other methods have no spin. r²SCAN favours moments, so a few μB in a cell needn't mean that the real glass is magnetic. The potential's own forces on the glass alone were subtracted from it, and we added weak springs against the glass's rearrangements, which it puts too low. Sites and tops were ranked by DFT's single points, less the potential's estimate of their further relaxation, and it also chose the steps of DFT's relaxations. The highest saddle was converged on DFT's forces, has a negative curvature along its mode, and was relaxed to both sides. The energies of the other sites and tops are r²SCAN's single points at structures that the potential relaxed, and so are too high, and can lie over the converged saddle. The chain's neighbours and jumps are all the potential's, and its sample of places is spread evenly over the potential's ranking.", "lab_check": "This sort of case hasn't been checked against measurements. For H in metallic glasses, the same calculation mostly gave barriers that were too high, by 30 to 80%, and too low a D.", "known_errors": "Six cells with H, O or F were repeated in r²SCAN in four ways: on a 3×3×3 mesh, at 600 eV with more exact PAW files, relaxed on the final settings, and in a second program (our DFT code). The activation energy of diffusion moved by at most 0.08 eV or 6%, and the solution energy by at most 0.03 eV or 14% for H, and 0.11 eV or 3% for O and F. The search can err by more. A harder map, from another seed, changed neither energy in three cells with H. In six with O or F it left the solution energy alone, and changed the activation energy by −7 to +3%, or once by −13% through a fall of the glass's own. In three with Cl it moved the solution energy by −0.9 to +0.2 eV (up to 70%), and the activation energy by −8 to +39%. Relaxing four more sites in DFT gave a lower total energy in 2 of 12 cells with O or F, by 8 and 24% of the activation energy, perhaps through falls of the glass's own. No other guest had these tests. They came before a further search, with the guest in each host atom's place, which a cell names if it had it. Between the cells of one glass, the activation energy of diffusion has a standard deviation of about 15%. The solution energy's is 0.06 eV for H in alloys and 0.2 eV in nitrides and carbides (of a typical 0.4 eV), 0.2 to 0.3 eV for N, O and F (about 10%), 0.3 to 0.4 eV for B, C and Cl (35 to 50%), and 0.2, 0.45 and 0.7 eV for He, S and Ar (about 20%). Br's is 0.7 eV, as large as its typical value. A smaller difference between two hosts may be chance.", "the_host": {"cells": "3 periodic cells with no surface, chosen from four or five for a low energy and no strong Bragg peak, though so small a cell can be partly ordered or demixed. Learned potentials quenched them from the melt (NEP89, under 1 GPa, at about 9 K/ps; PET-MAD-S 1.6 at about 60 and 70 K/ps). The learned PET-MAD-S 1.6 annealed each briefly and kept whichever of 550 or more local disturbances, swaps of unlike atoms among them, lowered it, and r²SCAN relaxed it to about zero stress, in our DFT code, which also gave its density and modulus. Such a glass can still settle further, and a deposited film can be more porous, less pure or crystalline.", "atoms_in_a_cell": {"Ru": 50, "Ta": 50}, "density_g_cm3": 14.5, "rough_bulk_modulus_GPa": 250.0}, "definitions": "The guest is one added, neutral atom in a cell of fixed size. No atom is taken out, so a slow reaction with the film could end lower. Its solution energy is that of the lowest site found, over the glass and one atom's share of He gas, in the same method. The activation energy of permeation is that of the highest saddle on the lowest chain of hops found that repeats without end, in whichever direction is easiest, from the same zero, and can be negative. That of diffusion is the difference of the two. Both are for a dilute guest that has found the lowest site, with no pores, surfaces or other guests, and none of the three includes vibrations. A chain restores the glass once in each period, so any easier way that leaves it changed, as by trading places with its atoms, is missed. Sites at which the potential shows that the glass has had a fall of its own aren't used. Where DFT still finds that the glass's moves at the site or the saddle lower it without the guest, that energy counts from the lower glass. The guest's own damage can hide such a fall, and none is taken out of the total energies of the chain and the other places. Vibrations are the guest's own, harmonic, with the host held, and at the saddle the two highest count. All three can be real there, since the unstable mode also moves the host. A zero-point term is to be added to its energy. D can be off by several orders of magnitude, and by most when cold. It's the chain's mean squared jump times the quantum harmonic rate from the lowest site over the highest saddle, with no tunnelling, no other sites filled and no other saddles. Its mean over the cells is geometric. A partial volume comes from the rise in pressure and the host's rough bulk modulus, and so does the estimated change at a relaxed volume, which isn't included in any value. Neighbours are at most 15% farther than the nearest atom, or 28% once each distance is divided by the sum of the two covalent radii. atoms_near gives the x, y and z from the guest, in Å, of the atoms within 3.4 Å. Charges are Bader's.", "means_over_the_cells": {"solution_energy_eV": {"r²SCAN": 2.69, "PBEsol": 2.64, "RPBE": 2.78}, "activation_energy_of_permeation_eV": {"r²SCAN": 4.13, "PBEsol": 3.91, "RPBE": 4.18}, "activation_energy_of_diffusion_eV": {"r²SCAN": 1.44, "PBEsol": 1.27, "RPBE": 1.4}, "zero-point_terms_eV": {"r²SCAN": {"solution_energy": 0.09, "activation_energy_of_permeation": 0.07, "activation_energy_of_diffusion": -0.02}}, "log10_of_D_in_m²_per_s": {"25 °C": {"r²SCAN": -30.5, "PBEsol": -27.5, "RPBE": -29.8, "spread": 2.9}, "100 °C": {"r²SCAN": -25.6, "PBEsol": -23.2, "RPBE": -25.0, "spread": 2.3}, "400 °C": {"r²SCAN": -16.9, "PBEsol": -15.6, "RPBE": -16.6, "spread": 1.3}}, "log10_of_the_ideal_gas's_pressure_in_bar_that_half_fills_the_lowest_site": {"25 °C": {"r²SCAN": 52.3, "PBEsol": 51.6, "RPBE": 53.9, "spread": 2.3}, "100 °C": {"r²SCAN": 43.0, "PBEsol": 42.5, "RPBE": 44.3, "spread": 1.8}, "400 °C": {"r²SCAN": 26.6, "PBEsol": 26.3, "RPBE": 27.3, "spread": 1.0}}}, "methods_agree_on_the_sign_of": {"solution_energy": true, "activation_energy_of_permeation": true}, "methods'_spread_as_a_%_of_the_activation_energy_of_diffusion": 12, "by_cell": {"cell 1": {"search": "On the potential, 220 starts, 100 shakes of the lower sites and 162 rough paths gave sites at 67 places over 1 Å apart, and 33 saddles. No saddles were found to join 3 of the paths that were refined, which count by their highest points. In its further search for the lowest site, 500 starts had the guest in a host atom's place, and that atom in a hole beside it.", "solution_energy_eV": {"r²SCAN": 2.81, "PBEsol": 2.85, "RPBE": 2.84}, "activation_energy_of_permeation_eV": {"r²SCAN": 4.15, "PBEsol": 3.91, "RPBE": 4.21}, "activation_energy_of_diffusion_eV": {"r²SCAN": 1.34, "PBEsol": 1.06, "RPBE": 1.37}, "r²SCAN": {"lowest_site": {"neighbours_Å": "Ta 1.96", "charge_e": -0.11, "cell's_moment_μB": {"with_the_guest": 0.0, "glass_alone": 0.0}, "wavenumbers_per_cm": "371, 461, 556", "partial_volume_Å³": 11.3, "estimated_change_at_a_relaxed_volume_eV": -0.14, "host's_largest_move_Å": "Ru 1.31", "without_the_guest": "the glass relaxes to another state, at +0.72 eV on the searches' settings", "atoms_near": "Ta -1.23 1.42 -0.57; Ru -0.81 -2.24 0.40; Ru 2.08 1.38 -0.55; Ru -0.93 0.66 2.50; Ru -0.64 -1.04 -2.57; Ta 1.74 0.71 2.23; Ta 2.78 -1.19 0.23; Ru 0.18 2.75 1.39; Ta -2.84 -1.24 -0.93; Ru 1.20 -2.62 -1.52; Ru -2.95 -0.38 1.50"}, "highest_saddle": {"neighbours_Å": "Ta 1.97, Ta 2.08, Ta 2.09, Ta 2.52", "charge_e": -0.17, "cell's_moment_μB": {"with_the_guest": 0.0, "glass_alone": 0.0}, "wavenumbers_per_cm": "226, 437, 575", "partial_volume_Å³": 5.7, "estimated_change_at_a_relaxed_volume_eV": -0.05, "host's_largest_move_Å": "Ru 0.42", "without_the_guest": "the glass relaxes back", "atoms_near": "Ta 0.37 0.12 1.93; Ta -1.70 0.19 -1.17; Ta 1.98 -0.49 -0.43; Ta 0.41 2.45 -0.38; Ru -1.13 -2.26 -0.46; Ru -1.65 2.00 1.29; Ta 0.44 -1.22 -2.73; Ru -2.53 -0.51 1.73; Ru 1.52 -2.33 1.49; Ru -0.19 1.76 -2.83"}, "total_energies_over_the_lowest_site's_on_the_searches'_settings_eV": {"an_even_sample_of_the_places": [["1 Ru, 4 Ta", 0.55], ["1 Ru, 1 Ta", 1.02], ["2 Ta", 0.98], ["1 Ru, 2 Ta", 1.18], ["4 Ta", 1.23], ["3 Ta", 1.27], ["2 Ru, 2 Ta", 1.49], ["1 Ru, 2 Ta", 1.74], ["1 Ru, 2 Ta", 1.39], ["2 Ru, 2 Ta", 2.25]], "one_period_of_the_chain": [{"from": "2 Ta", "site_eV": 1.41, "jump_Å": 2.1, "through": "3 Ta", "converged_saddle_eV": 1.47}, {"from": "3 Ta", "site_eV": 1.39, "jump_Å": 1.9, "through": "1 Ru, 2 Ta", "top_eV": 1.42}, {"from": "2 Ru, 2 Ta", "site_eV": 1.49, "jump_Å": 2.6, "through": "2 Ru, 2 Ta", "top_eV": 1.52}, {"from": "2 Ta", "site_eV": 0.92, "jump_Å": 2.9, "through": "1 Ru, 3 Ta", "converged_saddle_eV": 1.44}, {"from": "2 Ta", "site_eV": 1.43, "jump_Å": 0.5, "through": "2 Ta", "top_eV": 1.38}, {"from": "2 Ta", "site_eV": 1.35, "jump_Å": 3.1, "through": "1 Ta", "top_eV": 1.47}, {"from": "2 Ru, 2 Ta", "site_eV": 0.92, "jump_Å": 3.3, "through": "2 Ru, 1 Ta", "top_eV": 1.42}, {"from": "2 Ta", "site_eV": 0.49, "jump_Å": 1.2, "through": "1 Ru, 3 Ta", "top_eV": 0.5}, {"from": "1 Ru, 1 Ta", "site_eV": 0.33, "jump_Å": 3.0, "through": "1 Ru, 2 Ta", "top_eV": 1.41}, {"from": "2 Ru, 1 Ta", "site_eV": 0.52, "jump_Å": 1.7, "through": "1 Ru, 1 Ta", "top_eV": 1.55}, {"from": "1 Ru, 1 Ta", "site_eV": 1.55, "jump_Å": 1.7, "through": "1 Ru, 2 Ta", "converged_saddle_eV": 1.42}]}}}, "cell 2": {"search": "On the potential, 220 starts, 100 shakes of the lower sites and 156 rough paths gave sites at 64 places over 1 Å apart, and 39 saddles. In its further search for the lowest site, 500 starts had the guest in a host atom's place, and that atom in a hole beside it.", "solution_energy_eV": {"r²SCAN": 2.85, "PBEsol": 2.77, "RPBE": 2.96}, "activation_energy_of_permeation_eV": {"r²SCAN": 4.15, "PBEsol": 3.94, "RPBE": 4.2}, "activation_energy_of_diffusion_eV": {"r²SCAN": 1.29, "PBEsol": 1.17, "RPBE": 1.24}, "r²SCAN": {"lowest_site": {"neighbours_Å": "Ta 1.89, Ta 2.22", "charge_e": -0.13, "cell's_moment_μB": {"with_the_guest": 0.0, "glass_alone": 0.0}, "wavenumbers_per_cm": "400, 420, 754", "partial_volume_Å³": 6.8, "estimated_change_at_a_relaxed_volume_eV": -0.07, "host's_largest_move_Å": "Ta 0.44", "without_the_guest": "the glass relaxes back", "atoms_near": "Ta 1.14 -1.40 0.57; Ta -1.85 -0.91 0.82; Ru -1.40 1.72 -0.84; Ru 0.63 0.19 -2.35; Ru 1.88 1.39 1.44; Ru -0.16 -0.13 2.79; Ta 1.28 2.39 -0.99; Ru -0.66 -2.35 -1.69; Ru -0.25 2.75 1.38; Ta -2.05 -0.29 -2.61"}, "highest_saddle": {"neighbours_Å": "Ta 2.00, Ta 2.01, Ta 2.25, Ta 2.36, Ta 2.53", "charge_e": -0.2, "cell's_moment_μB": {"with_the_guest": 0.0, "glass_alone": 0.0}, "wavenumbers_per_cm": "110, 389, 549", "partial_volume_Å³": 7.3, "estimated_change_at_a_relaxed_volume_eV": -0.08, "host's_largest_move_Å": "Ta 0.32", "without_the_guest": "the glass relaxes back", "atoms_near": "Ta 0.30 1.63 -1.11; Ta 1.37 -1.46 0.21; Ta -1.70 -0.34 1.44; Ta -1.25 -0.93 -1.77; Ta 0.84 1.26 2.03; Ru 1.22 -1.30 -2.48; Ru 1.08 -1.08 2.79"}, "total_energies_over_the_lowest_site's_on_the_searches'_settings_eV": {"an_even_sample_of_the_places": [["3 Ta", 0.23], ["2 Ta", 0.5], ["1 Ru, 2 Ta", 0.67], ["1 Ru, 1 Ta", 0.9], ["1 Ru, 1 Ta", 0.93], ["4 Ta", 1.12], ["1 Ru, 3 Ta", 1.44], ["3 Ta", 1.44], ["2 Ta", 1.51], ["1 Ru, 2 Ta", 1.92]], "one_period_of_the_chain": [{"from": "1 Ta", "site_eV": 0.39, "jump_Å": 3.7, "through": "5 Ta", "converged_saddle_eV": 1.22}, {"from": "3 Ta", "site_eV": 0.87, "jump_Å": 0.6, "through": "3 Ta", "top_eV": 0.84}, {"from": "2 Ta", "site_eV": 0.83, "jump_Å": 0.4, "through": "2 Ta", "top_eV": 0.81}, {"from": "2 Ta", "site_eV": 0.8, "jump_Å": 2.0, "through": "3 Ta", "top_eV": 1.18}, {"from": "3 Ta", "site_eV": 1.18, "jump_Å": 3.4, "saddle": "none on the potential"}, {"from": "2 Ta", "site_eV": 0.5, "jump_Å": 3.2, "through": "1 Ru, 3 Ta", "top_eV": 0.99}, {"from": "3 Ta", "site_eV": 0.61, "jump_Å": 2.4, "through": "2 Ta", "top_eV": 0.76}, {"from": "1 Ru, 2 Ta", "site_eV": 0.67, "jump_Å": 2.9, "through": "1 Ru, 1 Ta", "top_eV": 1.06}]}}}, "cell 3": {"search": "On the potential, 220 starts, 100 shakes of the lower sites and 173 rough paths gave sites at 68 places over 1 Å apart, and 36 saddles. No saddles were found to join 4 of the paths that were refined, which count by their highest points. In its further search for the lowest site, 500 starts had the guest in a host atom's place, and that atom in a hole beside it.", "solution_energy_eV": {"r²SCAN": 2.4, "PBEsol": 2.31, "RPBE": 2.54}, "activation_energy_of_permeation_eV": {"r²SCAN": 4.09, "PBEsol": 3.89, "RPBE": 4.13}, "activation_energy_of_diffusion_eV": {"r²SCAN": 1.7, "PBEsol": 1.57, "RPBE": 1.6}, "r²SCAN": {"lowest_site": {"neighbours_Å": "Ta 1.98, Ta 2.13", "charge_e": -0.14, "cell's_moment_μB": {"with_the_guest": 0.0, "glass_alone": 0.0}, "wavenumbers_per_cm": "407, 449, 593", "partial_volume_Å³": 5.9, "estimated_change_at_a_relaxed_volume_eV": -0.06, "host's_largest_move_Å": "Ta 0.26", "without_the_guest": "the glass relaxes back", "atoms_near": "Ta 0.16 1.36 -1.43; Ta 0.12 -2.06 -0.55; Ta -2.42 0.72 0.44; Ta 1.21 0.69 2.15; Ru 2.72 -0.76 0.41; Ru -1.18 0.08 2.63; Ru -2.23 -1.14 -1.57; Ru 0.65 -1.97 2.20; Ru 2.05 2.30 0.10; Ru -2.03 -2.01 1.19; Ta -0.37 3.01 1.34"}, "highest_saddle": {"neighbours_Å": "Ta 1.81, Ta 2.08", "charge_e": -0.15, "cell's_moment_μB": {"with_the_guest": 0.0, "glass_alone": 0.0}, "wavenumbers_per_cm": "349, 502, 817", "partial_volume_Å³": 6.6, "estimated_change_at_a_relaxed_volume_eV": -0.07, "host's_largest_move_Å": "Ta 0.53", "without_the_guest": "the glass relaxes back", "atoms_near": "Ta 0.49 -1.37 -1.09; Ta 0.78 1.11 1.58; Ru -1.90 0.71 1.01; Ta -0.68 2.40 -0.61; Ru 2.51 -0.76 0.57; Ta -2.04 -1.89 0.54; Ru 0.59 -1.22 2.56; Ru -0.38 0.88 -2.75; Ta 2.33 1.05 -1.43; Ta -2.50 0.22 -1.66"}, "total_energies_over_the_lowest_site's_on_the_searches'_settings_eV": {"an_even_sample_of_the_places": [["1 Ru, 1 Ta", 0.75], ["1 Ru, 2 Ta", 1.05], ["4 Ta", 1.07], ["1 Ru, 2 Ta", 1.29], ["3 Ta", 1.38], ["1 Ta", 1.38], ["2 Ta", 1.76], ["1 Ru, 2 Ta", 1.78], ["2 Ru, 2 Ta", 2.13], ["1 Ru, 2 Ta", 2.23]], "one_period_of_the_chain": [{"from": "3 Ta", "site_eV": 1.04, "jump_Å": 3.0, "through": "2 Ta", "converged_saddle_eV": 1.69}, {"from": "4 Ta", "site_eV": 1.67, "jump_Å": 2.6, "through": "3 Ta", "top_eV": 1.74}, {"from": "1 Ru, 1 Ta", "site_eV": 1.03, "jump_Å": 1.0, "saddle": "none on the potential"}, {"from": "1 Ru, 3 Ta", "site_eV": 1.4, "jump_Å": 1.9, "saddle": "none on the potential"}, {"from": "2 Ta", "site_eV": 0.94, "jump_Å": 2.3, "through": "1 Ru, 2 Ta", "top_eV": 1.64}, {"from": "3 Ta", "site_eV": 1.38, "jump_Å": 1.3, "through": "1 Ru, 4 Ta", "top_eV": 1.67}, {"from": "1 Ru, 3 Ta", "site_eV": 1.56, "jump_Å": 2.8, "saddle": "none on the potential"}, {"from": "4 Ta", "site_eV": 0.67, "jump_Å": 3.4, "through": "2 Ru, 2 Ta", "top_eV": 1.61}, {"from": "4 Ta", "site_eV": 1.07, "jump_Å": 3.4, "through": "3 Ta", "top_eV": 1.39}, {"from": "4 Ta", "site_eV": 0.84, "jump_Å": 2.5, "through": "3 Ta", "top_eV": 1.05}]}}}}, "run_times": ["r²SCAN relaxation of the glass alone, in VASP, 3 runs (100 atoms): 565 to 875 s each on 16 vCPUs (AMD EPYC, Intel Xeon).", "a map of the guest's sites and hops on the learned potential PET-MAD-S 1.6, 3 runs (101 atoms): 2,173 to 2,779 s each on 32 vCPUs (Intel Xeon).", "r²SCAN single points, relaxations and vibrations at the guest's sites, in VASP, 4 runs (101 atoms): 1,368 to 3,141 s each on 32 vCPUs (AMD EPYC).", "final r²SCAN single point without spin, in VASP, 10 runs (100 to 101 atoms): 1,523 to 3,152 s each on 32 vCPUs (AMD EPYC, Intel Xeon).", "final r²SCAN single point with spin, in VASP, 3 runs (100 atoms): 2,612 to 4,327 s each on 32 vCPUs (AMD EPYC, Intel Xeon).", "r²SCAN single points with and without spin, in VASP, 7 runs (101 atoms): 618 to 897 s each on 16 vCPUs (AMD EPYC, Intel Xeon).", "final PBEsol single point without spin, in VASP, 10 runs (100 to 101 atoms): 499 to 971 s each on 32 vCPUs (AMD EPYC, Intel Xeon).", "final RPBE single point without spin, in VASP, 10 runs (100 to 101 atoms): 581 to 1,136 s each on 32 vCPUs (AMD EPYC, Intel Xeon).", "r²SCAN relaxation of the glass with its guest taken out, in VASP, 11 runs (100 atoms): 488 to 1,487 s each on 16 vCPUs (AMD EPYC, Intel Xeon).", "r²SCAN single points, saddles and vibrations along the guest's chains of hops, in VASP, 3 runs (101 atoms): 3,488 to 17,804 s each on 32 vCPUs (Intel Xeon).", "the guest in the host's atoms' places, on the learned potential PET-MAD-S 1.6, 3 runs (101 atoms): 643 to 1,192 s each on 32 vCPUs (AMD EPYC, Intel Xeon).", "r²SCAN single points of the guest's gas or crystal, in VASP (1 atoms): 38 s on 16 vCPUs (Intel Xeon).", "PBEsol single points of the guest's gas or crystal, in VASP (1 atoms): 30 s on 16 vCPUs (AMD EPYC).", "RPBE single points of the guest's gas or crystal, in VASP (1 atoms): 28 s on 16 vCPUs (AMD EPYC)."]}